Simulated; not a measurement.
{"formula": "TiTaMo6", "space_group": "P4/mmm", "property": "Bader charges", "method": {"name": "r²SCAN, with Bader's analysis of the density", "program": "our DFT code", "known_error": "In our tests on over 100 crystals, our DFT code's and VASP's mean charges of an element differed by 0.01 e in the median, and by about 0.3 e at most, in perchlorates, where our DFT code's match a calculation with all the electrons."}, "notes": ["Sites are numbered by element in the order of the structure's list, and are given only where an element's atoms differ by 0.05 e or more.", "A Bader charge is not an oxidation state: in a salt it's usually smaller, and in an alloy it also counts how the atoms share the space.", "Our own script averages the atoms' charges, and gives any maximum of the density on a bond between two like atoms of a non-metal or metalloid to those atoms.", "Electrons between the atoms, as in an electride, count as an atom's unless the density has a maximum there.", "The values leave out spin–orbit coupling."], "values": {"mean_charges_e": {"Ti": 1.17, "Ta": 0.57, "Mo": -0.29}, "charges_of_unlike_sites_e": {"Mo1": -0.07, "Mo2": -0.17, "Mo3": -0.37}, "mean_basin_volumes_Å3": {"Ti": 10.0, "Ta": 14.9, "Mo": 17.0}}, "structure": {"cell": {"a": 4.478, "c": 6.321}, "sites": [["Ti", "1a", 0, 0, 0], ["Ta", "1d", 0.5, 0.5, 0.5], ["Mo", "1b", 0, 0, 0.5], ["Mo", "1c", 0.5, 0.5, 0], ["Mo", "4i", 0, 0.5, 0.2487]], "relaxed_in": "r²SCAN", "starting_structure": "a calculated one from the Open Quantum Materials Database"}, "ground_state": {"method": "r²SCAN", "program": "our DFT code", "energy_above_hull_meV_per_atom": 37, "magnetic_order": "none"}, "run_times": {"this_property": ["Our DFT code, r²SCAN single point with Bader charges (8 atoms, 720 k-points): 29 s on 4 vCPUs (AMD EPYC)."]}}